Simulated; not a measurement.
{"material": "amorphous SiO₂/largely crystalline HfO₂ with an oxide layer of 75% Lu and 25% Zr", "family": "dipole layers between amorphous silica and largely crystalline hafnia", "design": {"dopant": "Lu", "codopant": "Zr", "share": 25}, "added_cations_1e14_per_cm2": {"Lu": 5.44, "Zr": 1.81}, "method": "Learned potentials made this structure. NEP89 quenched the two films, and PET-MAD relaxed them, and then, with every mass set to 25 u, melted the middle of the stack at 5000 K, held it at 3200 K for 4.5 ps, cooled it to 1400 K in 9 ps and then to 100 K, and relaxed it. r²SCAN at 500 eV (PAW, Γ point, dipole correction) then relaxed it for up to 12 steps, towards 0.12 eV/Å. Atoms tagged 0 stayed where the potentials put them, and those tagged 2 moved as one body. The undoped stacks' and crystalline oxides' values were calculated beforehand in the DFT code, with the same PAW files. A threshold shift is the vacuum step of a blank, which is the same stack with a layer of HfO₂, less this stack's.", "check_against_measurements": "This method missed its check: for six elements, differences between mean shifts were 0.32 V off, where 0.25 was allowed and predicting no change gives 0.44. That supports a large change's direction, and not its size. The other quantities are unchecked. No measured shift was compared for Lu. No measured shift was compared for Zr.", "limits": "There is no silicon channel, gate metal or fixed charge, and the layer was put at the interface by hand. The potentials have no explicit long-range electrostatics. PET-MAD's energies favour large dipoles more than r²SCAN's do, so it probably exaggerates differences between layers. The slab's free faces can set its gap. The melt's height is fixed by an assumed volume for each oxide, which the added thickness mostly repeats.", "note": "This is one small glass. Its step scatters from glass to glass by 0.6 to 1.2 V, depending on the layer, so only the mean of many is a prediction. A state's shares are as the DFT code divides it among the atoms, and another division would give other shares.", "zero_of_the_shifts": "The blank only adds HfO₂ to HfO₂, which should shift nothing, yet its vacuum step lies 0.26 ± 0.05 V from that of the stack with no layer, for an unknown cause. So the zero of these shifts is unsure by about that much, and those from the blank were mostly more negative than the measured ones. This layer's mean shift is negative from the blank and positive from the stack with no layer, so the calculation doesn't show which way it moves a threshold.", "threshold_shift_of_all_cells_V": {"mean": -0.255, "standard_error": 0.071, "cells": 127, "mean_from_the_stack_with_no_layer": 0.009}, "r2SCAN": {"vacuum_step_hafnia_less_silica_eV": -0.993, "slab_gap_eV": 3.095, "highest_filled_state_shares": {"O": 0.89, "Si": 0.0, "Hf": 0.0, "Lu": 0.1, "Zr": 0.01}, "lowest_empty_state_shares": {"O": 0.47, "Si": 0.53, "Hf": 0.0, "Lu": 0.0, "Zr": 0.0}, "threshold_shift_V": 0.109, "largest_force_left_eV_per_angstrom": 0.144, "dopants": {"Lu": {"effective_coordination_number": 5.08, "oxygen_bond_angstrom": 2.202, "share_of_its_oxygens_on_Si": 0.3, "share_of_its_oxygens_on_Hf": 0.61}, "Zr": {"effective_coordination_number": 5.07, "oxygen_bond_angstrom": 2.085, "share_of_its_oxygens_on_Si": 0.0, "share_of_its_oxygens_on_Hf": 0.7}}, "Si_O_Si_bridges": 44, "oxygens_on_one_Si": 7, "O_O_bonds": 0}, "structure_from_the_learned_potentials": {"cell_angstrom": [10.5, 10.5, 29.0], "elements": "O Si O O O O Si O O O Si O O Si O O Si Si Si O O Si O O O Si Si O Si O O O Si O O Si Si O O Si O Si O Si O O O O Si Si O O Si O O Si O O Si O O O O O O O Si O O O Si O O O Hf O O O O O Hf O O Hf O O Hf O O O Hf O O O Hf O O O Hf O Hf O O O O O O O O O O O Hf O O Hf Hf Hf O O Hf O O Hf Hf Hf Hf Hf Hf Hf O O O Hf Hf Hf O O O O O O Hf O Lu Lu O Lu O O O O O O O O Lu O Lu Zr O Lu O Zr O", "tags": "010010001011001101110100101100110100100110001000000100100001011101101111112212221112112212212112212111222112122222112122222121222111111121111212111111111111111111111", "positions_angstrom": [[7.891, 5.193, 6.415], [9.291, 1.52, 10.78], [6.822, 0.282, 8.145], [1.609, 0.13, 8.096], [2.13, 1.198, 10.219], [0.536, 1.276, 5.974], [8.693, 3.921, 7.079], [8.406, 7.182, 8.116], [3.426, 9.323, 11.682], [0.491, 7.145, 8.009], [9.128, 4.733, 10.153], [7.889, 1.678, 9.929], [2.058, 3.404, 5.465], [9.74, 7.282, 9.055], [9.665, 6.266, 10.258], [5.606, 9.84, 10.437], [4.563, 2.6, 8.354], [2.466, 8.031, 11.794], [1.547, 4.43, 11.124], [7.621, 4.787, 10.781], [5.439, 8.671, 7.848], [9.93, 9.053, 11.285], [3.94, 5.146, 5.327], [1.858, 6.798, 5.736], [2.463, 4.92, 9.843], [4.308, 0.776, 6.025], [6.134, 5.476, 11.122], [0.876, 8.47, 11.754], [6.03, 9.64, 8.999], [7.02, 7.79, 5.942], [4.108, 10.11, 14.047], [4.196, 1.193, 12.11], [7.302, 1.797, 8.411], [9.771, 8.76, 9.691], [4.41, 7.724, 5.581], [0.564, 7.515, 6.412], [7.192, 8.068, 12.656], [9.622, 7.086, 5.785], [4.414, 2.258, 5.276], [3.253, 2.003, 11.017], [9.763, 0.129, 11.479], [1.221, 1.483, 8.898], [6.127, 2.892, 8.452], [3.434, 6.524, 6.062], [5.45, 4.616, 12.272], [3.928, 3.719, 7.399], [5.436, 10.142, 5.668], [4.317, 1.161, 7.617], [8.194, 6.815, 6.536], [3.628, 3.622, 5.81], [8.135, 2.38, 7.127], [2.772, 7.434, 13.303], [0.884, 2.815, 6.394], [3.536, 6.479, 7.672], [10.233, 1.605, 9.433], [1.424, 10.497, 6.474], [8.848, 4.271, 8.64], [2.868, 0.084, 5.737], [5.616, 8.594, 6.232], [0.075, 4.021, 10.517], [0.703, 9.109, 6.155], [4.636, 9.228, 16.728], [2.436, 3.155, 11.833], [6.089, 9.288, 12.805], [10.112, 3.799, 6.306], [4.157, 2.658, 9.885], [3.515, 6.117, 9.379], [1.507, 2.741, 7.911], [5.064, 5.738, 9.843], [8.641, 8.451, 12.043], [4.634, 10.018, 12.475], [2.917, 7.283, 10.38], [1.528, 1.48, 14.636], [2.137, 9.508, 16.155], [10.0, 0.763, 22.194], [8.252, 10.146, 21.907], [9.878, 1.238, 19.982], [6.5, 9.824, 23.719], [8.251, 7.423, 21.715], [8.247, 2.173, 21.708], [8.498, 7.841, 15.85], [1.169, 5.954, 17.907], [4.726, 1.064, 17.882], [4.749, 8.677, 23.296], [7.322, 8.976, 19.344], [0.486, 3.522, 18.48], [1.248, 8.679, 23.3], [1.248, 4.9, 21.91], [3.589, 3.635, 18.474], [4.749, 10.147, 21.904], [8.248, 3.424, 23.294], [3.37, 4.193, 15.008], [8.25, 4.898, 21.908], [4.882, 6.316, 17.952], [8.486, 7.475, 19.478], [3.0, 2.132, 23.663], [3.004, 7.383, 23.672], [8.3, 6.491, 17.598], [6.499, 6.012, 22.198], [7.572, 1.135, 17.781], [6.293, 10.041, 18.037], [2.618, 6.857, 15.999], [4.747, 4.899, 21.908], [6.496, 7.384, 23.667], [6.498, 2.132, 23.661], [3.064, 6.287, 20.123], [9.945, 6.091, 20.142], [4.745, 7.424, 21.712], [9.29, 1.554, 15.455], [4.747, 2.173, 21.708], [9.995, 2.13, 23.666], [1.248, 10.148, 21.907], [2.998, 0.763, 22.192], [1.246, 7.426, 21.717], [7.611, 7.514, 14.13], [8.012, 2.149, 19.429], [8.25, 8.676, 23.298], [1.205, 6.981, 19.622], [2.998, 9.825, 23.72], [1.245, 2.175, 21.71], [4.748, 3.424, 23.293], [10.001, 9.823, 23.723], [9.996, 7.381, 23.676], [1.004, 7.914, 16.837], [9.998, 6.014, 22.201], [1.121, 2.003, 19.439], [1.247, 3.426, 23.296], [6.501, 0.761, 22.192], [2.998, 6.014, 22.2], [0.48, 0.55, 15.941], [0.412, 4.151, 15.47], [10.076, 9.175, 15.869], [6.449, 0.961, 20.05], [10.12, 4.794, 17.158], [4.731, 7.36, 19.622], [3.204, 10.096, 17.93], [6.498, 4.572, 23.721], [6.573, 6.393, 20.007], [7.3, 9.128, 16.594], [6.424, 3.464, 19.56], [7.947, 3.981, 14.71], [9.998, 4.571, 23.724], [3.968, 8.184, 15.111], [2.997, 4.572, 23.723], [1.78, 5.587, 14.387], [3.631, 1.872, 14.22], [5.579, 2.361, 14.732], [7.276, 2.429, 16.033], [2.961, 1.08, 19.964], [5.069, 6.59, 15.012], [2.269, 8.391, 18.577], [9.269, 2.505, 12.032], [4.648, 9.266, 19.234], [1.395, 0.863, 17.767], [10.234, 8.164, 18.612], [8.41, 3.677, 17.793], [5.822, 4.604, 14.322], [10.27, 6.614, 15.824], [9.703, 3.038, 14.014], [3.828, 4.92, 16.913], [1.238, 5.312, 12.413], [6.739, 5.078, 18.213], [5.691, 4.181, 16.629], [4.707, 2.288, 19.494], [6.503, 6.97, 11.692]]}, "structure_after_r2SCAN": {"cell_angstrom": [10.5, 10.5, 29.0], "elements": "O Si O O O O Si O O O Si O O Si O O Si Si Si O O Si O O O Si Si O Si O O O Si O O Si Si O O Si O Si O Si O O O O Si Si O O Si O O Si O O Si O O O O O O O Si O O O Si O O O Hf O O O O O Hf O O Hf O O Hf O O O Hf O O O Hf O O O Hf O Hf O O O O O O O O O O O Hf O O Hf Hf Hf O O Hf O O Hf Hf Hf Hf Hf Hf Hf O O O Hf Hf Hf O O O O O O Hf O Lu Lu O Lu O O O O O O O O Lu O Lu Zr O Lu O Zr O", "tags": "010010001011001101110100101100110100100110001000000100100001011101101111112212221112112212212112212111222112122222112122222121222111111121111212111111111111111111111", "positions_angstrom": [[7.891, 5.193, 6.415], [9.282, 1.587, 10.692], [6.822, 0.282, 8.145], [1.609, 0.13, 8.096], [2.081, 1.266, 10.25], [0.536, 1.276, 5.974], [8.693, 3.921, 7.079], [8.406, 7.182, 8.116], [3.404, 9.484, 11.551], [0.491, 7.145, 8.009], [9.189, 4.705, 10.15], [7.85, 1.666, 9.926], [2.058, 3.404, 5.465], [9.74, 7.282, 9.055], [9.71, 6.258, 10.257], [5.59, 9.959, 10.415], [4.563, 2.6, 8.354], [2.471, 8.181, 11.644], [1.58, 4.473, 11.075], [7.651, 4.848, 10.733], [5.439, 8.671, 7.848], [9.906, 9.157, 11.251], [3.94, 5.146, 5.327], [1.858, 6.798, 5.736], [2.567, 5.002, 9.887], [4.308, 0.776, 6.025], [6.201, 5.633, 10.941], [0.878, 8.596, 11.625], [6.03, 9.64, 8.999], [7.02, 7.79, 5.942], [4.073, 10.276, 13.899], [4.261, 1.311, 12.002], [7.302, 1.797, 8.411], [9.67, 8.775, 9.687], [4.41, 7.724, 5.581], [0.564, 7.515, 6.412], [7.163, 8.142, 12.511], [9.622, 7.086, 5.785], [4.414, 2.258, 5.276], [3.25, 2.064, 10.976], [9.75, 0.242, 11.464], [1.221, 1.483, 8.898], [6.127, 2.892, 8.452], [3.434, 6.524, 6.062], [5.428, 4.937, 12.135], [3.928, 3.719, 7.399], [5.436, 10.142, 5.668], [4.317, 1.161, 7.617], [8.194, 6.815, 6.536], [3.628, 3.622, 5.81], [8.135, 2.38, 7.127], [2.724, 7.546, 13.129], [0.884, 2.815, 6.394], [3.536, 6.479, 7.672], [10.194, 1.566, 9.331], [1.424, 10.497, 6.474], [8.848, 4.271, 8.64], [2.868, 0.084, 5.737], [5.616, 8.594, 6.232], [0.219, 4.031, 10.298], [0.703, 9.109, 6.155], [4.49, 9.451, 16.505], [2.502, 3.236, 11.833], [6.051, 9.336, 12.741], [10.112, 3.799, 6.306], [4.11, 2.743, 9.846], [3.567, 6.187, 9.336], [1.507, 2.741, 7.911], [5.143, 5.844, 9.67], [8.675, 8.597, 12.137], [4.633, 10.153, 12.353], [2.959, 7.394, 10.278], [1.366, 1.771, 14.272], [1.986, 9.771, 15.812], [9.864, 1.042, 21.85], [8.117, 10.426, 21.563], [9.736, 1.446, 19.642], [6.365, 10.104, 23.375], [8.116, 7.702, 21.371], [8.112, 2.452, 21.364], [8.375, 7.989, 15.592], [0.96, 6.285, 17.622], [4.567, 1.342, 17.507], [4.614, 8.956, 22.952], [6.716, 8.89, 19.055], [0.34, 3.866, 18.326], [1.113, 8.958, 22.956], [1.113, 5.179, 21.566], [3.549, 3.959, 18.156], [4.614, 10.427, 21.561], [8.113, 3.703, 22.95], [3.182, 4.403, 14.81], [8.115, 5.177, 21.564], [4.843, 6.608, 17.694], [8.325, 7.72, 19.152], [2.865, 2.411, 23.32], [2.869, 7.662, 23.328], [8.215, 6.621, 17.297], [6.364, 6.291, 21.855], [7.424, 1.287, 17.433], [6.068, 10.261, 17.742], [2.494, 7.126, 15.808], [4.612, 5.179, 21.564], [6.361, 7.663, 23.323], [6.363, 2.411, 23.318], [2.956, 6.69, 19.77], [9.793, 6.415, 19.806], [4.61, 7.703, 21.368], [9.183, 1.749, 15.115], [4.612, 2.452, 21.364], [9.86, 2.41, 23.323], [1.113, 10.428, 21.563], [2.864, 1.042, 21.849], [1.111, 7.705, 21.374], [7.413, 7.383, 13.936], [7.885, 2.328, 19.073], [8.115, 8.955, 22.954], [1.103, 7.311, 19.302], [2.863, 10.104, 23.376], [1.11, 2.455, 21.366], [4.612, 3.703, 22.95], [9.866, 10.102, 23.379], [9.861, 7.66, 23.332], [0.827, 8.203, 16.521], [9.863, 6.293, 21.858], [0.958, 2.264, 19.117], [1.112, 3.706, 22.952], [6.366, 1.04, 21.848], [2.863, 6.294, 21.856], [0.378, 0.754, 15.567], [0.354, 4.345, 15.345], [9.902, 9.386, 15.505], [6.312, 1.122, 19.684], [9.961, 5.05, 16.934], [4.785, 7.723, 19.314], [3.003, 10.414, 17.62], [6.363, 4.852, 23.378], [6.508, 6.497, 19.742], [7.177, 9.22, 16.411], [6.307, 3.628, 19.268], [8.023, 4.248, 14.524], [9.863, 4.851, 23.38], [3.858, 8.401, 14.906], [2.862, 4.852, 23.38], [1.604, 5.824, 14.266], [3.551, 2.315, 14.01], [5.555, 2.722, 14.376], [7.22, 2.64, 15.718], [2.803, 1.37, 19.601], [4.909, 6.759, 14.915], [1.903, 8.814, 18.249], [9.269, 2.751, 11.784], [4.314, 9.599, 18.954], [1.216, 1.208, 17.385], [9.927, 8.48, 18.236], [8.294, 3.82, 17.532], [5.982, 4.991, 14.133], [10.169, 6.822, 15.487], [9.788, 3.273, 13.796], [3.798, 5.261, 16.592], [1.052, 5.26, 12.361], [6.628, 5.254, 17.967], [5.633, 4.431, 16.313], [4.563, 2.55, 19.144], [6.623, 7.177, 11.34]]}, "run_times": ["melt and quench of 2 cells with the learned potential PET-MAD, 64 runs (165 atoms): 2,137 to 4,841 s each on 4 vCPUs (AMD EPYC, Intel Xeon).", "r²SCAN relaxation, 127 runs (165 atoms): 140 to 736 s each on 16 vCPUs (AMD EPYC, Intel Xeon).", "HSE06 single point, 4 runs (165 atoms): 404 to 910 s each on 16 vCPUs (AMD EPYC, Intel Xeon)."]}